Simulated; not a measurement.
{"material": "amorphous SiO₂/largely crystalline HfO₂ with an oxide layer of 75% Ba and 25% Ti", "family": "dipole layers between amorphous silica and largely crystalline hafnia", "design": {"dopant": "Ba", "codopant": "Ti", "share": 25}, "added_cations_1e14_per_cm2": {"Ba": 5.44, "Ti": 1.81}, "method": "Learned potentials made this structure. NEP89 quenched the two films, and PET-MAD relaxed them, and then, with every mass set to 25 u, melted the middle of the stack at 5000 K, held it at 3200 K for 4.5 ps, cooled it to 1400 K in 9 ps and then to 100 K, and relaxed it. r²SCAN at 500 eV (PAW, Γ point, dipole correction) then relaxed it for up to 12 steps, towards 0.12 eV/Å. Atoms tagged 0 stayed where the potentials put them, and those tagged 2 moved as one body. The undoped stacks' and crystalline oxides' values were calculated beforehand in the DFT code, with the same PAW files. A threshold shift is the vacuum step of a blank, which is the same stack with a layer of HfO₂, less this stack's.", "check_against_measurements": "This method missed its check: for six elements, differences between mean shifts were 0.32 V off, where 0.25 was allowed and predicting no change gives 0.44. That supports a large change's direction, and not its size. The other quantities are unchecked. No measured shift was compared for Ba. Measured with Ti alone, in other stacks: about +0.25 V for 1 nm of its oxide (Maeng et al., Applied Physics Letters 96, 082905, 2010).", "limits": "There is no silicon channel, gate metal or fixed charge, and the layer was put at the interface by hand. The potentials have no explicit long-range electrostatics. PET-MAD's energies favour large dipoles more than r²SCAN's do, so it probably exaggerates differences between layers. The slab's free faces can set its gap. The melt's height is fixed by an assumed volume for each oxide, which the added thickness mostly repeats.", "note": "This is one small glass. Its step scatters from glass to glass by 0.6 to 1.2 V, depending on the layer, so only the mean of many is a prediction. A state's shares are as the DFT code divides it among the atoms, and another division would give other shares.", "zero_of_the_shifts": "The blank only adds HfO₂ to HfO₂, which should shift nothing, yet its vacuum step lies 0.26 ± 0.05 V from that of the stack with no layer, for an unknown cause. So the zero of these shifts is unsure by about that much, and those from the blank were mostly more negative than the measured ones.", "threshold_shift_of_all_cells_V": {"mean": -1.033, "standard_error": 0.081, "cells": 127, "mean_from_the_stack_with_no_layer": -0.768}, "r2SCAN": {"vacuum_step_hafnia_less_silica_eV": 0.729, "slab_gap_eV": 3.127, "highest_filled_state_shares": {"O": 0.94, "Si": 0.03, "Hf": 0.01, "Ba": 0.01, "Ti": 0.0}, "lowest_empty_state_shares": {"O": 0.2, "Si": 0.01, "Hf": 0.02, "Ba": 0.0, "Ti": 0.78}, "threshold_shift_V": -2.57, "largest_force_left_eV_per_angstrom": 0.068, "dopants": {"Ba": {"effective_coordination_number": 5.09, "oxygen_bond_angstrom": 2.676, "share_of_its_oxygens_on_Si": 0.71, "share_of_its_oxygens_on_Hf": 0.32}, "Ti": {"effective_coordination_number": 4.43, "oxygen_bond_angstrom": 1.882, "share_of_its_oxygens_on_Si": 0.25, "share_of_its_oxygens_on_Hf": 0.75}}, "Si_O_Si_bridges": 42, "oxygens_on_one_Si": 12, "O_O_bonds": 0}, "structure_from_the_learned_potentials": {"cell_angstrom": [10.5, 10.5, 30.0], "elements": "O Si O Si O O Si Si O Si O Si O O O O Si O O O O Si Si O O O Si O O O O O Si O O O O Si O O O O Si O O Si Si Si O O O Si O O Si O O O O O O Si Si O O O O O Si Si Si Si O Hf O O Hf O O O Hf Hf O O O Hf O Hf O Hf O O Hf O O O O Hf O O O O O Hf Hf O O Hf Hf O O Hf Hf O Hf O O Hf O O O O O O O O Hf O Hf O Hf O O O O O O Hf O O O Hf Hf Hf O O O Ba Ba Ba Ba Ti O O O Ba O Ba O Ti O O", "tags": "001110000111110001010111100110010101011101101011111100110110000000000011112222222112121111212222121111112121222222222121111222211122121211112111111111111111111111", "positions_angstrom": [[10.264, 2.8, 5.606], [2.263, 7.018, 7.15], [5.009, 8.143, 13.11], [6.455, 8.616, 12.475], [3.284, 7.118, 11.46], [3.798, 2.827, 8.395], [10.419, 5.594, 7.646], [8.931, 3.667, 6.114], [3.517, 6.931, 6.147], [3.422, 7.822, 12.954], [2.463, 0.985, 10.003], [3.656, 2.065, 9.853], [7.163, 4.569, 12.336], [4.06, 8.998, 9.86], [2.628, 7.058, 8.73], [5.298, 7.05, 7.971], [6.586, 6.3, 8.563], [9.17, 1.858, 12.939], [7.691, 7.498, 8.628], [8.744, 5.968, 10.543], [1.378, 5.684, 6.967], [0.063, 1.4, 12.42], [2.367, 0.217, 13.938], [9.013, 2.281, 9.913], [0.147, 0.401, 11.08], [4.754, 1.205, 6.454], [3.985, 2.627, 6.791], [6.298, 9.522, 11.019], [1.068, 2.65, 12.13], [5.816, 10.239, 8.424], [1.142, 0.468, 6.236], [0.787, 0.437, 13.574], [9.658, 3.0, 8.676], [2.603, 0.099, 15.529], [2.437, 2.69, 6.242], [2.776, 6.721, 13.944], [10.167, 6.987, 8.422], [7.296, 5.761, 11.321], [4.948, 1.129, 10.286], [7.351, 9.557, 13.346], [7.506, 3.908, 5.328], [1.704, 8.852, 10.704], [5.228, 10.051, 9.954], [3.308, 9.922, 7.546], [0.466, 5.926, 12.928], [5.055, 7.336, 6.384], [1.349, 10.334, 10.171], [9.051, 7.262, 9.599], [6.239, 5.762, 10.051], [3.152, 1.533, 13.266], [9.34, 8.566, 10.427], [2.758, 6.84, 17.408], [1.452, 8.335, 6.642], [1.031, 9.946, 8.642], [2.896, 7.902, 10.113], [3.502, 3.087, 11.076], [5.306, 8.948, 6.16], [2.836, 4.309, 13.18], [7.174, 7.204, 12.122], [5.923, 6.235, 5.518], [10.247, 4.506, 8.828], [1.723, 9.815, 7.221], [6.281, 4.722, 6.089], [6.855, 5.044, 7.579], [4.933, 3.802, 6.161], [8.547, 2.899, 7.497], [9.44, 5.187, 6.424], [0.447, 2.175, 8.091], [0.943, 2.064, 6.521], [4.836, 10.209, 7.118], [2.627, 2.895, 12.453], [1.68, 5.411, 13.814], [9.142, 6.758, 15.39], [9.328, 1.483, 20.569], [0.67, 6.422, 24.608], [0.665, 8.864, 24.67], [9.419, 2.476, 24.247], [2.416, 6.471, 22.65], [4.165, 6.421, 24.607], [2.417, 1.224, 22.666], [2.416, 7.717, 24.239], [4.317, 3.933, 18.995], [2.414, 3.038, 19.205], [9.416, 9.196, 22.857], [4.701, 3.433, 17.083], [5.919, 2.476, 24.248], [4.356, 2.584, 20.606], [5.996, 1.446, 20.544], [5.836, 0.05, 19.005], [2.31, 6.492, 20.558], [5.913, 6.475, 22.649], [0.704, 0.719, 20.901], [0.669, 5.059, 23.132], [2.417, 3.942, 22.85], [7.668, 8.864, 24.672], [0.667, 3.621, 24.666], [5.816, 8.05, 19.03], [9.416, 7.72, 24.24], [7.621, 2.621, 20.907], [4.114, 0.047, 20.977], [7.625, 0.027, 21.03], [2.921, 5.764, 18.714], [4.171, 5.294, 20.98], [9.58, 6.59, 20.526], [4.167, 10.311, 23.148], [9.616, 3.076, 19.45], [9.42, 6.472, 22.653], [9.796, 7.259, 17.075], [7.668, 10.312, 23.15], [5.918, 3.947, 22.853], [7.668, 1.179, 24.625], [2.417, 2.474, 24.248], [0.667, 10.311, 23.148], [9.421, 3.942, 22.848], [7.67, 5.058, 23.129], [0.67, 1.177, 24.624], [4.165, 8.862, 24.668], [7.811, 4.046, 19.302], [4.168, 1.176, 24.623], [6.263, 2.674, 18.879], [3.894, 7.82, 20.621], [5.98, 5.226, 19.066], [0.668, 5.273, 21.04], [5.918, 9.2, 22.86], [7.67, 3.621, 24.662], [5.918, 1.228, 22.666], [5.916, 7.718, 24.239], [0.264, 9.144, 16.671], [7.456, 9.277, 19.314], [9.229, 5.925, 18.636], [4.167, 5.058, 23.131], [2.416, 9.197, 22.857], [7.734, 5.321, 20.973], [9.418, 1.223, 22.667], [1.19, 6.594, 17.047], [7.665, 6.424, 24.603], [8.455, 8.771, 17.622], [2.553, 1.466, 20.412], [7.88, 7.8, 20.551], [2.737, 0.271, 18.724], [4.166, 3.619, 24.664], [6.612, 2.505, 16.748], [4.172, 9.286, 19.308], [5.86, 6.582, 20.49], [0.489, 1.016, 17.237], [8.96, 0.302, 18.962], [1.173, 4.595, 15.088], [6.734, 1.757, 12.701], [9.8, 8.237, 13.139], [0.72, 3.858, 17.548], [9.088, 4.371, 14.236], [9.325, 0.025, 17.196], [7.978, 0.919, 16.463], [7.964, 3.811, 17.215], [2.739, 9.294, 13.207], [4.952, 5.053, 14.898], [2.842, 8.446, 17.896], [8.572, 10.498, 9.073], [0.71, 7.665, 20.114], [1.753, 10.207, 17.134], [3.937, 6.536, 16.436], [6.495, 2.963, 14.866]]}, "structure_after_r2SCAN": {"cell_angstrom": [10.5, 10.5, 30.0], "elements": "O Si O Si O O Si Si O Si O Si O O O O Si O O O O Si Si O O O Si O O O O O Si O O O O Si O O O O Si O O Si Si Si O O O Si O O Si O O O O O O Si Si O O O O O Si Si Si Si O Hf O O Hf O O O Hf Hf O O O Hf O Hf O Hf O O Hf O O O O Hf O O O O O Hf Hf O O Hf Hf O O Hf Hf O Hf O O Hf O O O O O O O O Hf O Hf O Hf O O O O O O Hf O O O Hf Hf Hf O O O Ba Ba Ba Ba Ti O O O Ba O Ba O Ti O O", "tags": "001110000111110001010111100110010101011101101011111100110110000000000011112222222112121111212222121111112121222222222121111222211122121211112111111111111111111111", "positions_angstrom": [[10.264, 2.8, 5.606], [2.263, 7.018, 7.15], [5.264, 8.196, 13.079], [6.68, 8.685, 12.416], [3.468, 7.201, 11.439], [3.798, 2.827, 8.395], [10.419, 5.594, 7.646], [8.931, 3.667, 6.114], [3.517, 6.931, 6.147], [3.676, 7.964, 12.906], [2.517, 1.004, 9.99], [3.72, 2.074, 9.847], [7.287, 4.636, 12.351], [4.074, 9.048, 9.822], [2.628, 7.058, 8.73], [5.298, 7.05, 7.971], [6.586, 6.3, 8.563], [9.479, 2.01, 13.06], [7.691, 7.498, 8.628], [8.818, 5.975, 10.492], [1.378, 5.684, 6.967], [0.333, 1.52, 12.474], [2.774, 0.405, 13.823], [9.022, 2.284, 9.919], [0.268, 0.464, 11.154], [4.754, 1.205, 6.454], [3.985, 2.627, 6.791], [6.391, 9.511, 10.948], [1.308, 2.765, 12.082], [5.816, 10.239, 8.424], [1.142, 0.468, 6.236], [1.166, 0.591, 13.577], [9.658, 3.0, 8.676], [3.236, 0.354, 15.354], [2.437, 2.69, 6.242], [2.992, 6.918, 13.916], [10.167, 6.987, 8.422], [7.401, 5.802, 11.312], [4.997, 1.135, 10.298], [7.612, 9.661, 13.206], [7.506, 3.908, 5.328], [1.742, 8.86, 10.7], [5.268, 10.062, 9.962], [3.308, 9.922, 7.546], [0.751, 6.087, 12.759], [5.055, 7.336, 6.384], [1.396, 10.354, 10.173], [9.067, 7.291, 9.581], [6.299, 5.784, 10.07], [3.488, 1.731, 13.113], [9.384, 8.618, 10.361], [3.484, 7.371, 17.246], [1.452, 8.335, 6.642], [1.031, 9.946, 8.642], [2.946, 7.922, 10.107], [3.64, 3.226, 10.944], [5.306, 8.948, 6.16], [3.097, 4.495, 13.069], [7.373, 7.261, 12.079], [5.923, 6.235, 5.518], [10.247, 4.506, 8.828], [1.723, 9.815, 7.221], [6.281, 4.722, 6.089], [6.855, 5.044, 7.579], [4.933, 3.802, 6.161], [8.547, 2.899, 7.497], [9.44, 5.187, 6.424], [0.447, 2.175, 8.091], [0.943, 2.064, 6.521], [4.836, 10.209, 7.118], [2.862, 3.077, 12.366], [1.944, 5.608, 13.69], [9.812, 7.209, 15.319], [10.087, 2.058, 20.437], [1.451, 7.056, 24.478], [1.446, 9.498, 24.54], [10.2, 3.11, 24.117], [3.196, 7.105, 22.519], [4.946, 7.055, 24.476], [3.198, 1.858, 22.535], [3.196, 8.351, 24.108], [5.052, 4.521, 18.952], [3.16, 3.62, 19.15], [10.197, 9.83, 22.726], [5.333, 3.922, 17.037], [6.699, 3.11, 24.117], [5.109, 3.178, 20.544], [6.752, 2.039, 20.434], [6.609, 0.669, 18.823], [3.075, 7.118, 20.419], [6.694, 7.109, 22.519], [1.468, 1.308, 20.783], [1.45, 5.693, 23.001], [3.197, 4.576, 22.72], [8.448, 9.498, 24.541], [1.448, 4.255, 24.536], [6.587, 8.648, 18.922], [10.197, 8.354, 24.11], [8.39, 3.223, 20.773], [4.911, 0.642, 20.829], [8.387, 0.638, 20.881], [3.684, 6.345, 18.582], [4.94, 5.909, 20.841], [10.354, 7.187, 20.408], [4.948, 10.944, 23.017], [10.349, 3.63, 19.287], [10.2, 7.106, 22.522], [10.503, 7.752, 16.977], [8.449, 10.946, 23.02], [6.699, 4.58, 22.722], [8.449, 1.813, 24.494], [3.198, 3.108, 24.118], [1.448, 10.945, 23.018], [10.201, 4.576, 22.718], [8.451, 5.692, 22.999], [1.451, 1.811, 24.494], [4.946, 9.496, 24.538], [8.556, 4.638, 19.176], [4.949, 1.81, 24.493], [6.965, 3.3, 18.817], [4.646, 8.439, 20.483], [6.739, 5.834, 18.937], [1.448, 5.893, 20.907], [6.699, 9.834, 22.73], [8.451, 4.255, 24.532], [6.698, 1.862, 22.535], [6.697, 8.352, 24.108], [1.007, 9.618, 16.673], [8.226, 9.87, 19.169], [9.966, 6.441, 18.53], [4.947, 5.692, 23.001], [3.197, 9.831, 22.727], [8.501, 5.928, 20.836], [10.199, 1.857, 22.536], [1.911, 7.096, 16.902], [8.446, 7.058, 24.472], [9.18, 9.306, 17.479], [3.322, 2.033, 20.308], [8.68, 8.413, 20.402], [3.476, 0.822, 18.598], [4.947, 4.253, 24.534], [7.243, 2.938, 16.751], [4.943, 9.875, 19.158], [6.637, 7.181, 20.357], [1.25, 1.535, 17.042], [9.789, 0.827, 18.848], [1.456, 4.821, 14.981], [7.057, 1.904, 12.758], [10.103, 8.418, 13.037], [1.465, 4.39, 17.495], [9.392, 4.634, 14.328], [10.091, 0.553, 17.078], [8.703, 1.435, 16.408], [8.588, 4.304, 17.043], [3.089, 9.492, 13.041], [5.305, 5.249, 14.767], [3.617, 8.965, 17.755], [8.564, 10.518, 9.073], [1.464, 8.265, 19.937], [2.48, 10.682, 17.052], [4.581, 7.025, 16.19], [6.986, 3.24, 14.85]]}, "run_times": ["melt and quench of 2 cells with the learned potential PET-MAD, 64 runs (162 atoms): 2,388 to 5,431 s each on 4 vCPUs (AMD EPYC, Intel Xeon).", "r²SCAN relaxation, 127 runs (162 atoms): 102 to 823 s each on 16 vCPUs (AMD EPYC, Intel Xeon).", "HSE06 single point, 4 runs (162 atoms): 502 to 1,070 s each on 16 vCPUs (AMD EPYC, Intel Xeon)."]}